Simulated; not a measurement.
{"formula": "TbVO4", "space_group": "I4_1/amd", "property": "electronic permittivity and Born charges", "method": {"name": "HSE06 perturbation theory, with the ions held, on the structure from r²SCAN", "program": "our DFT code", "known_error": "In our tests of HSE06 on 19 crystals without moments, the electronic permittivity was typically 2% from the measured one, and at worst 35% too low, but no tested crystal had 4f in the core."}, "notes": ["The indices and the reflectance, at normal incidence, hold well below the gap and above the vibrations, and the polarisability is by Clausius and Mossotti's relation. A single permittivity is a mean over directions, and the single index and the reflectance follow from the mean electronic permittivity. The principal indices are listed lowest first, and the birefringence is their spread.", "Tensors have x along a and y in the plane of a and b, and a Born tensor is that of the atom at its site's listed position, with a row for each direction of the field.", "The structure's stability wasn't tested in HSE06.", "The remaining notes are on the crystal's structure and ground state.", "Tb is calculated as trivalent, with its 4f electrons held in the core, so their moment and levels are left out. Its PAW file is pslibrary's, regenerated with an added f projector that was set by agreement with VASP.", "Tb's filled 4f level can really lie above the anions' bands, and narrow the gap greatly.", "The gap in r²SCAN is usually too narrow, unless a real 4f level lies inside it."], "structure": {"origin_choice": 2, "cell": {"a": 7.157, "c": 6.291}, "sites": [["Tb", "4a", 0, 0.75, 0.125], ["V", "4b", 0, 0.25, 0.375], ["O", "16h", 0, 0.0667, 0.2015]], "relaxed_in": "r²SCAN", "starting_structure": "a measured one from the Crystallography Open Database"}, "values": {"electronic_permittivity": 3.79, "refractive_index": 1.95, "principal_refractive_indices": [1.884, 1.884, 2.065], "birefringence": 0.181, "reflectance_below_the_gap": 0.103, "electronic_polarisability_Å3_per_formula_unit": 9.26, "electronic_permittivity_tensor": [[3.55, 0, 0], [0, 3.55, 0], [0, 0, 4.26]], "born_charges_e": [{"site": "Tb", "mean": 4.4, "tensor": [[4.16, 0, 0], [0, 4.16, 0], [0, 0, 4.88]]}, {"site": "V", "mean": 3.97, "tensor": [[3.5, 0, 0], [0, 3.5, 0], [0, 0, 4.9]]}, {"site": "O", "mean": -2.09, "tensor": [[-0.82, 0, 0], [0, -3.02, -1.2], [0, -1.19, -2.45]]}]}, "ground_state": {"method": "r²SCAN", "program": "our DFT code", "energy_above_hull_meV_per_atom": 0, "magnetic_order_without_4f_moments": "none"}, "notes_on_the_results": {"notes": ["The remaining notes are on the crystal's structure and ground state.", "An estimate puts this formula's other structure higher. It rests on a stored DFT result in our DFT code's r²SCAN+rVV10, shifted by a fit to the scale of our DFT code's r²SCAN. Only the shift depends on a structure that a learned potential relaxed."]}, "run_times": {"this_property": ["Our DFT code, HSE06 single point (12 atoms, 3×3×3 k-mesh): 46 s on 16 vCPUs (Intel Xeon).", "Our DFT code, HSE06 DFPT permittivity and Born charges with their ground state (12 atoms, 3×3×3 k-mesh): 2.0 min on 16 vCPUs (Intel Xeon).", "Together these used 44 vCPU-minutes."]}}